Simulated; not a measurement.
{"formula": "K2ZrSe2S", "space_group": "C2/c", "property": "effective masses", "method": {"name": "r²SCAN+rVV10 without spin–orbit coupling or phonons, as the bare bands' conductivity masses, averaged over each edge's carriers at 300 K", "program": "The DFT code and BoltzTraP2 26.3.1", "known_error": "In our tests against HSE06 with spin–orbit coupling, r²SCAN's mean masses were 8% off for the electrons of 12 semiconductors and 13% off for the holes of nine, which were mostly too light."}, "notes": ["A carrier's mass is the harmonic mean over directions.", "The distance to the next band is the least at one k-point, among the states within 0.1 eV of the edge.", "Coordinates of k are in the reciprocal axes of the conventional cell.", "The remaining notes are on the crystal's structure and ground state.", "The gap in r²SCAN+rVV10 is typically 20 to 30% too narrow, by our tests."], "values": {"electron_mass_mₑ": 1.1, "electron_masses_by_direction_mₑ": {"at 3° from c": 0.45, "at 3° from the normal to the bc plane": 2.1, "along b": 6.2}, "electron_density_of_states_mass_mₑ": 1.6, "effective_density_of_conduction_states_at_300_K_per_cm3": 4.9e+19, "conduction_bottom_at": "zone-boundary point k = (1, 0, 0)", "distance_to_the_next_conduction_band_eV": 0.9, "hole_mass_mₑ": 1.0, "hole_masses_by_direction_mₑ": {"at 3° from c": 0.36, "along b": 8.8, "at 3° from the normal to the bc plane": 9.3}, "hole_density_of_states_mass_mₑ": 2.0, "effective_density_of_valence_states_at_300_K_per_cm3": 7.4e+19, "valence_top_at": "Γ", "distance_to_the_next_valence_band_eV": 0.2}, "structure": {"cell": {"a": 12.425, "b": 8.303, "c": 7.211, "beta": 98.04}, "sites": [["K", "8f", 0.155, 0.1536, 0.1799], ["Zr", "4e", 0, 0.5899, 0.25], ["Se", "8f", 0.1453, 0.4634, 0.5063], ["S", "4e", 0, 0.8709, 0.25]], "relaxed_in": "r²SCAN+rVV10", "starting_structure": "a calculated one from the Open Quantum Materials Database"}, "ground_state": {"method": "r²SCAN+rVV10", "program": "dft", "energy_above_hull_meV_per_atom": 36, "magnetic_order": "none"}, "run_times": {"this_property": ["r²SCAN+rVV10 single point with band energies, 6 runs (12 atoms, 30 k-points): from 8 s (bands at 208 k-points) to 39 s (bands at 320 k-points) on 16 vCPUs, summing to 1.8 min.", "BoltzTraP2, band interpolation and Boltzmann transport (12 atoms, 4 bands, 574 irreducible k-points): 17 s on 4 vCPUs (Intel Xeon).", "Together these used 30 vCPU-minutes."]}}